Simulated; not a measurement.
{"formula": "Cs4Au2BiSb", "space_group": "Amm2", "property": "spin–orbit splittings at the band edges", "method": {"name": "r²SCAN with spin–orbit coupling", "program": "dft", "known_error": "In our tests on 11 semiconductors with no atom heavier than tellurium, r²SCAN's split-off energies were typically 5% under the measured ones (in Carrier and Wei, arXiv:cond-mat/0403409), while its gaps are usually too narrow, and its spin splittings have had only one test against measurement (Sakano et al., arXiv:1205.3005)."}, "notes": ["The bands, and so the gap, were made self-consistent with spin–orbit coupling, with no atom moved.", "Coordinates of k are in the reciprocal axes of the conventional cell."], "caution": "The crystal's structure or ground state is in some doubt; see the notes after the results.", "structure": {"cell": {"a": 7.164, "b": 11.641, "c": 7.971}, "sites": [["Cs", "4d", 0, 0.1655, 0], ["Cs", "4e", 0.5, 0.1679, 0.3644], ["Au", "4c", 0.2563, 0, 0.6883], ["Bi", "2a", 0, 0, 0.433], ["Sb", "2b", 0.5, 0, 0.9387]], "relaxed_in": "r²SCAN+rVV10", "starting_structure": "a calculated one from the Open Quantum Materials Database"}, "values": {"r²SCAN_gap_without_the_coupling_eV": 1.28, "r²SCAN_gap_with_the_coupling_eV": 1.21, "valence_top_at": "near k = (0.08, 0, 0)", "conduction_bottom_at": "near k = (0.12, 1, 0)", "valence_spin_splitting_meV": 16, "valence_spin_splitting_coefficient_α_eV_Å": 0.12, "conduction_spin_splitting_meV": 46}, "ground_state": {"method": "r²SCAN+rVV10", "program": "dft", "energy_above_hull_meV_per_atom": 0, "magnetic_order": "none"}, "notes_on_the_results": {"notes": ["Without the coupling, neither edge is a threefold level that lies clear of the other bands, so no split-off energy is given.", "Spins at the valence edge: the band's two branches lie 16 meV apart. The edge lies 0.073 Å⁻¹ from Γ, where time reversal makes them meet, and 1.6 meV higher than the band there. Near Γ they part by 2αk, with a linear coefficient α of 0.12 eV Å across [0 0 1] and next to nothing along it. The spins circle round the point at right angles to k, in Rashba's pattern. Their component along any one axis makes up at most 57% of their squared length, with each direction of k weighted by its splitting squared. But the spin–orbit field that splits the branches keeps less to one axis than the spins do, since they follow it more fully along some axes than along others. The field's share, which is the largest α² over the sum of α² along α's three principal axes, is 54%, and counts as the overall share. Rashba's pattern makes up 100% of the spins' squared length, with the same weights.", "Spins at the conduction edge: the band's two branches lie 46 meV apart. The edge lies 0.110 Å⁻¹ from the zone-boundary point k = (0, 1, 0), where time reversal makes them meet, and 36 meV lower than the band there. The mean of the two branches is lower at the edge too, and without the coupling the edge already lies 0.08 Å⁻¹ from that point. So it has been moved by something besides the splitting, and no linear coefficient describes it. Close to that point the band's branches part by 2αk, with α of 0.22 eV Å along [1 0 0] and next to nothing across it, which doesn't count as the edge's.", "The remaining notes are on the crystal's structure and ground state.", "Spin–orbit coupling narrows the gap in r²SCAN+rVV10 little, if at all. In our tests on such compounds of Pb, Bi or Po, that gap was typically 20 to 30% narrower than HSE06's, which may itself be too wide."]}, "run_times": {"this_property": ["r²SCAN single point, 2 runs (8 atoms): 11 s (36 k-points) and 23 s (128 k-points) on 4 vCPUs (Intel Xeon).", "r²SCAN single point with band energies, 4 runs (8 atoms, 36 k-points): from 20 s (bands at 16 k-points) to 35 s (bands at 55 k-points) on 4 vCPUs (Intel Xeon), summing to 99 s.", "r²SCAN+SOC single point with band energies (8 atoms, 36 k-points, with a search for the band edges over many further k-points): 64 s on 16 vCPUs (Intel Xeon).", "Together these used 26 vCPU-minutes."]}}